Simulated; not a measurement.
{"formula": "Na3NbOF6", "space_group": "P2_12_12_1", "property": "effective masses", "method": {"name": "r²SCAN without spin–orbit coupling or phonons, as the bare bands' conductivity masses, averaged over each edge's carriers at 300 K", "program": "The DFT code and BoltzTraP2 26.3.1"}, "notes": ["A carrier's mass is the harmonic mean over directions.", "The distance to the next band is the least at one k-point, among the states within 0.1 eV of the edge.", "A density-of-states mass gives the effective density of states at 300 K, and can lie under the conductivity mass where a band isn't parabolic.", "Values are capped at 50 mₑ. A heavier mass is only rough, and the interpolation's noise can make it far too light.", "Coordinates of k are in the reciprocal axes of the conventional cell.", "The remaining notes are on the crystal's structure and ground state.", "In a wide-gap oxide of Ti, V, Nb, Ta, Mo or W, the gap in r²SCAN is typically 0 to 15% below the measured edge of absorption, by our tests."], "caution": "Some of these results are doubtful; see the notes after them.", "structure": {"cell": {"a": 5.628, "b": 5.732, "c": 16.765}, "sites": [["Na", "4a", 0.2148, 0.0075, 0.0047], ["Na", "4a", 0.2348, 0.0335, 0.7417], ["Na", "4a", 0.2394, 0.5156, 0.1245], ["Nb", "4a", 0.2454, 0.4907, 0.3749], ["O", "4a", 0.0144, 0.157, 0.6106], ["F", "4a", 0.0534, 0.2505, 0.4388], ["F", "4a", 0.0845, 0.1596, 0.1341], ["F", "4a", 0.0802, 0.2714, 0.2987], ["F", "4a", 0.1319, 0.1765, 0.8764], ["F", "4a", 0.1536, 0.4219, 0.7607], ["F", "4a", 0.2194, 0.6048, 0.4897]], "relaxed_in": "r²SCAN", "starting_structure": "a calculated one from the Materials Project"}, "values": {"electron_mass_mₑ": "over 50", "electron_masses_by_direction_mₑ": {"along a": "over 50", "along b": "over 50", "along c": "over 50"}, "electron_density_of_states_mass_mₑ": 46, "effective_density_of_conduction_states_at_300_K_per_cm3": 7.7e+21, "conduction_bottom_at": "zone-boundary point k = (0, 0.5, 0)", "distance_to_the_next_conduction_band_eV": 0.0, "hole_mass_mₑ": 29, "hole_masses_by_direction_mₑ": {"along a": 12, "along c": "over 50", "along b": "over 50"}, "hole_density_of_states_mass_mₑ": 23, "effective_density_of_valence_states_at_300_K_per_cm3": 2.8e+21, "valence_top_at": "Γ", "distance_to_the_next_valence_band_eV": 0.0}, "ground_state": {"method": "r²SCAN", "program": "dft", "energy_above_hull_meV_per_atom": 0, "magnetic_order": "none"}, "notes_on_the_results": {"notes": ["The conduction band comes within 0.02 eV of its bottom at a point near k = (0, 0.2, 0) too.", "Electrons, whose edge lies at the zone-boundary point k = (0, 0.5, 0): 98 mₑ along a, 420 along b and 760 along c, with a harmonic mean of 220. Their band comes within 0.02 eV of that edge at a point near k = (0, 0.2, 0), where the gap counts as direct. Their density-of-states mass, with all bands and valleys, is 45.6 mₑ. Two bands meet at the edge, to within 5 meV.", "The valence band comes within 0.02 eV of its top at a point near k = (0, 0.2, 0) too.", "Holes, whose edge lies at Γ: 12.4 mₑ along a, 53 along c and 180 along b, with a harmonic mean of 28.6. Their band comes within 0.02 eV of that edge at a point near k = (0, 0.2, 0), where the gap counts as direct. Their density-of-states mass, with all bands and valleys, is 23.4 mₑ. At the edge's own wavevector, the next band lies 0.01 eV lower. Among the states within 0.1 eV of the edge, that vertical distance falls to zero."], "on_the_method": {"known_error": "We have no test on bands as narrow as its electrons' and holes', whose masses depend strongly on the functional, and whose real carriers often hop as small polarons."}}, "run_times": {"this_property": ["r²SCAN single point with band energies, 5 runs (44 atoms, 18 k-points): from 16 s (bands at 14 k-points) to 3.0 min (bands at 320 k-points) on 16 vCPUs (AMD EPYC), summing to 7.6 min.", "r²SCAN single point with band energies (44 atoms, 18 k-points, bands at 1 k-point): 30 s on 4 vCPUs (AMD EPYC).", "BoltzTraP2, band interpolation and Boltzmann transport (44 atoms, 24 bands, 129 irreducible k-points): 7 s on 4 vCPUs (AMD EPYC).", "Together these used 2.1 vCPU-hours."]}}